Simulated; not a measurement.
{"formula": "IrPd4Al5", "space_group": "P4/mmm", "property": "Mössbauer parameters", "of": {"nucleus": "193Ir"}, "method": {"name": "r²SCAN", "program": "dft", "known_error": "These runs use's own PAW data, which differ from the ground state's."}, "notes": ["Spin–orbit coupling is left out, which can move the gradients at and beside Ir. In our tests it moved some heavy elements' by next to nothing, and Bi's in Bi₂Se₃ by over half."], "caution": "Some of these results are doubtful; see the notes after them.", "values": {"sites": {"Ir": {"isomer_shift_mm_per_s": -0.4, "quadrupole_splitting_mm_per_s": 0.06}}}, "structure": {"cell": {"a": 2.993, "c": 15.667}, "sites": [["Ir", "1a", 0, 0, 0], ["Pd", "2g", 0, 0, 0.1981], ["Pd", "2g", 0, 0, 0.4001], ["Al", "1d", 0.5, 0.5, 0.5], ["Al", "2h", 0.5, 0.5, 0.0976], ["Al", "2h", 0.5, 0.5, 0.2994]], "relaxed_in": "r²SCAN", "starting_structure": "a calculated one from the Alexandria database"}, "ground_state": {"method": "r²SCAN", "program": "dft", "energy_above_hull_meV_per_atom": 34, "magnetic_order": "none"}, "notes_on_the_results": {"notes": ["The parameters are for atoms at rest. Velocities are for the γ ray of 73 keV. The splitting has the sign of eQVzz, for the ground level's tabulated quadrupole moment Q of +751 mb (Stone, IAEA, INDC(NDS)-0833, 2021).", "At Ir, a coarser mesh of k-points changes the quadrupole splitting by 0.04 mm/s.", "So its gradient, in 10²¹ V/m², isn't given as a value: Vzz = +0.36 along c and η = 0.", "By Löwdin's projections in the DFT code, Ir's d orbitals hold 8.20 electrons, and dxy + dx²−y² − (dxz + dyz)/2 − dz² is −0.13, with z along the axis of Vzz. These counts move charge from anions to cations, so they compare only between sites with like neighbours, and to about 0.03 electron. A positive imbalance makes Vzz more positive, but uneven p orbitals, which aren't counted, often outweigh it.", "The isomer shift is against Ir metal, from the density at the nucleus by a straight line that is fitted to the measured shifts of 7 sites. So few sites make the known error itself unsure, and five of them are complex ions, which we calculated in salts of our own choice."]}, "run_times": {"this_property": ["r²SCAN single point with electric field gradients (10 atoms, 2,888 k-points): 96 s on 4 vCPUs (Intel Xeon).", "r²SCAN single point with electric field gradients on a coarser k-mesh as a check (10 atoms, 1,350 k-points): 19 s on 4 vCPUs (Intel Xeon).", "r²SCAN single point (10 atoms, 676 k-points): 16 s on 4 vCPUs (AMD EPYC).", "Together these used 8.7 vCPU-minutes."]}}